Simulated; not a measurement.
{"material": "amorphous SiO₂/largely crystalline HfO₂ with an oxide layer of 75% Ti and 25% W", "family": "dipole layers between amorphous silica and largely crystalline hafnia", "design": {"dopant": "W", "codopant": "Ti", "share": 75}, "added_cations_1e14_per_cm2": {"Ti": 5.44, "W": 1.81}, "method": "Learned potentials made this structure. NEP89 quenched the two films, and PET-MAD relaxed them, and then, with every mass set to 25 u, melted the middle of the stack at 5000 K, held it at 3200 K for 4.5 ps, cooled it to 1400 K in 9 ps and then to 100 K, and relaxed it. r²SCAN at 500 eV (PAW, Γ point, dipole correction) then relaxed it for up to 12 steps, towards 0.12 eV/Å. Atoms tagged 0 stayed where the potentials put them, and those tagged 2 moved as one body. The undoped stacks' and crystalline oxides' values were calculated beforehand in the DFT code, with the same PAW files. A threshold shift is the vacuum step of a blank, which is the same stack with a layer of HfO₂, less this stack's.", "check_against_measurements": "This method missed its check: for six elements, differences between mean shifts were 0.32 V off, where 0.25 was allowed and predicting no change gives 0.44. That supports a large change's direction, and not its size. The other quantities are unchecked. Measured with Ti alone, in other stacks: about +0.25 V for 1 nm of its oxide (Maeng et al., Applied Physics Letters 96, 082905, 2010). No measured shift was compared for W.", "limits": "There is no silicon channel, gate metal or fixed charge, and the layer was put at the interface by hand. The potentials have no explicit long-range electrostatics. PET-MAD's energies favour large dipoles more than r²SCAN's do, so it probably exaggerates differences between layers. The slab's free faces can set its gap. The melt's height is fixed by an assumed volume for each oxide, which the added thickness mostly repeats.", "note": "This is one small glass. Its step scatters from glass to glass by 0.6 to 1.2 V, depending on the layer, so only the mean of many is a prediction. A state's shares are as the DFT code divides it among the atoms, and another division would give other shares.", "zero_of_the_shifts": "The blank only adds HfO₂ to HfO₂, which should shift nothing, yet its vacuum step lies 0.26 ± 0.05 V from that of the stack with no layer, for an unknown cause. So the zero of these shifts is unsure by about that much, and those from the blank were mostly more negative than the measured ones. This layer's mean shift is negative from the blank and positive from the stack with no layer, so the calculation doesn't show which way it moves a threshold.", "threshold_shift_of_all_cells_V": {"mean": -0.244, "standard_error": 0.078, "cells": 125, "mean_from_the_stack_with_no_layer": 0.011}, "r2SCAN": {"vacuum_step_hafnia_less_silica_eV": -2.672, "slab_gap_eV": 2.869, "highest_filled_state_shares": {"O": 0.96, "Si": 0.03, "Hf": 0.0, "W": 0.0, "Ti": 0.0}, "lowest_empty_state_shares": {"O": 0.19, "Si": 0.0, "Hf": 0.04, "W": 0.0, "Ti": 0.77}, "threshold_shift_V": 1.57, "largest_force_left_eV_per_angstrom": 0.102, "dopants": {"Ti": {"effective_coordination_number": 4.47, "oxygen_bond_angstrom": 1.883, "share_of_its_oxygens_on_Si": 0.3, "share_of_its_oxygens_on_Hf": 0.56}, "W": {"effective_coordination_number": 4.67, "oxygen_bond_angstrom": 1.839, "share_of_its_oxygens_on_Si": 0.1, "share_of_its_oxygens_on_Hf": 0.3}}, "Si_O_Si_bridges": 39, "oxygens_on_one_Si": 18, "O_O_bonds": 0}, "structure_from_the_learned_potentials": {"cell_angstrom": [10.5, 10.5, 29.0], "elements": "O Si O Si O O Si Si O Si O Si O O O O Si O O O O Si Si O O O Si O O O O O Si O O O O Si O O O O Si O O Si Si Si O O O Si O O Si O O O O O O Si Si O O O O O Si Si Si Si O O O O O Hf O Hf O Hf O O O O Hf O O O Hf O O O Hf Hf O O O O O Hf O O O Hf O O O O O Hf Hf Hf Hf Hf Hf O O Hf O O O O Hf Hf O Hf O O Hf O Hf O O O O Hf Hf Hf O O O O O O O O O W O O W Ti O Ti O O O O O O Ti O Ti Ti Ti O O O", "tags": "11000111100000111010100001100110101010001001010000001100100111111111110012121112111122121221121111122122122212211212212221221212222211112212121111111111111111111111111111", "positions_angstrom": [[2.91, 7.112, 12.253], [7.422, 3.065, 10.905], [5.775, 4.204, 5.343], [0.482, 7.724, 5.986], [7.397, 4.171, 7.353], [2.801, 3.302, 9.602], [7.541, 7.214, 11.008], [2.894, 5.655, 11.532], [6.201, 3.864, 11.634], [7.151, 4.893, 5.906], [1.87, 5.605, 8.221], [2.647, 4.184, 8.232], [4.549, 8.046, 6.244], [10.038, 4.964, 7.217], [6.922, 2.652, 9.423], [7.943, 7.697, 9.518], [4.888, 6.899, 9.681], [0.224, 9.252, 5.442], [6.043, 6.632, 10.803], [6.677, 8.81, 7.357], [7.516, 8.381, 12.156], [1.114, 0.074, 5.894], [10.056, 5.0, 5.586], [2.691, 8.866, 8.147], [0.391, 0.531, 7.262], [10.292, 2.56, 15.027], [2.97, 1.884, 10.384], [0.072, 7.45, 7.562], [1.223, 1.496, 5.113], [10.15, 5.902, 9.693], [9.893, 10.293, 11.777], [8.544, 4.627, 5.082], [3.025, 9.473, 9.583], [0.797, 4.043, 5.106], [4.278, 8.435, 9.956], [3.434, 2.932, 5.397], [7.059, 10.081, 9.882], [5.918, 7.465, 6.875], [4.088, 4.281, 7.496], [10.306, 6.548, 5.104], [1.56, 9.532, 10.355], [8.363, 1.619, 7.447], [0.286, 5.98, 8.242], [8.857, 3.81, 10.807], [2.669, 10.062, 5.948], [5.6, 9.378, 14.148], [9.507, 0.617, 8.07], [7.537, 9.067, 8.702], [5.611, 6.534, 8.167], [2.092, 7.518, 5.934], [8.942, 9.605, 8.174], [4.738, 3.371, 6.3], [7.663, 1.773, 11.806], [10.046, 0.974, 9.563], [7.131, 2.637, 7.837], [1.788, 3.089, 7.359], [9.151, 4.514, 16.334], [5.706, 2.26, 7.07], [6.842, 6.506, 5.938], [4.985, 2.719, 13.762], [3.472, 0.549, 9.555], [0.516, 0.286, 10.716], [4.794, 3.372, 12.295], [3.8, 4.633, 12.404], [4.144, 2.159, 11.446], [1.382, 5.134, 11.441], [3.685, 5.878, 10.088], [1.557, 1.489, 11.112], [3.006, 8.052, 13.54], [6.899, 6.461, 16.823], [1.808, 2.898, 5.722], [3.081, 8.616, 6.582], [9.086, 2.83, 20.047], [2.026, 9.047, 23.914], [8.99, 5.642, 20.214], [5.526, 9.045, 23.91], [7.463, 8.526, 18.966], [0.377, 6.604, 19.806], [3.377, 7.151, 14.849], [3.777, 2.648, 23.476], [5.453, 5.57, 20.152], [3.819, 1.762, 19.788], [9.075, 0.207, 20.119], [5.882, 7.723, 17.163], [3.779, 4.117, 22.085], [7.278, 4.116, 22.094], [4.06, 6.922, 16.618], [2.035, 6.604, 23.859], [0.424, 5.088, 18.432], [0.276, 4.12, 22.098], [7.276, 2.643, 23.481], [7.191, 0.339, 18.149], [0.633, 10.5, 18.29], [9.026, 6.603, 23.866], [3.687, 6.806, 19.79], [0.216, 1.532, 19.743], [6.548, 0.005, 13.394], [5.58, 0.232, 20.232], [5.633, 5.36, 16.611], [2.03, 3.796, 23.906], [7.28, 1.391, 21.895], [7.889, 10.359, 11.68], [3.785, 6.645, 21.9], [0.269, 1.394, 21.9], [5.426, 2.454, 16.577], [5.529, 5.234, 22.382], [0.274, 9.366, 22.1], [7.279, 6.644, 21.904], [10.107, 2.339, 17.868], [3.775, 9.365, 22.094], [9.024, 3.795, 23.914], [7.051, 6.81, 19.887], [9.067, 4.188, 18.443], [3.778, 7.896, 23.487], [9.025, 9.618, 18.281], [0.276, 7.899, 23.494], [9.026, 5.236, 22.39], [5.373, 10.23, 15.533], [5.528, 1.352, 23.846], [7.276, 7.896, 23.49], [3.775, 1.39, 21.894], [3.864, 3.404, 18.457], [7.278, 9.363, 22.096], [5.528, 6.601, 23.86], [7.318, 1.65, 19.713], [0.275, 2.648, 23.484], [9.377, 9.698, 16.315], [5.527, 10.479, 22.377], [0.278, 6.646, 21.908], [9.024, 9.047, 23.918], [2.025, 10.483, 22.383], [5.524, 3.793, 23.907], [5.581, 9.502, 18.53], [6.302, 7.935, 14.338], [8.05, 6.986, 15.884], [1.996, 8.059, 19.852], [2.025, 1.356, 23.851], [9.025, 10.483, 22.384], [6.043, 1.591, 14.875], [2.029, 5.236, 22.384], [1.147, 0.251, 15.552], [9.022, 1.352, 23.857], [5.622, 2.709, 19.77], [2.135, 5.471, 20.299], [7.57, 5.805, 18.17], [9.991, 8.008, 18.842], [10.014, 4.459, 13.29], [4.188, 9.157, 13.365], [3.737, 0.28, 18.414], [0.349, 9.084, 15.28], [8.606, 6.303, 11.856], [7.37, 3.124, 18.153], [8.918, 3.971, 14.631], [2.129, 4.12, 18.309], [1.115, 8.079, 16.458], [2.201, 9.622, 18.791], [9.546, 8.173, 14.203], [3.638, 8.38, 17.984], [1.871, 2.735, 19.639], [1.591, 8.779, 13.849], [2.063, 0.243, 20.3], [5.298, 8.07, 19.965], [9.999, 5.104, 11.338], [7.745, 5.306, 14.131], [7.981, 7.214, 13.982], [5.61, 3.646, 17.818], [0.655, 1.897, 16.346], [7.756, 2.568, 14.61], [1.872, 3.23, 16.781], [3.174, 5.792, 17.98]]}, "structure_after_r2SCAN": {"cell_angstrom": [10.5, 10.5, 29.0], "elements": "O Si O Si O O Si Si O Si O Si O O O O Si O O O O Si Si O O O Si O O O O O Si O O O O Si O O O O Si O O Si Si Si O O O Si O O Si O O O O O O Si Si O O O O O Si Si Si Si O O O O O Hf O Hf O Hf O O O O Hf O O O Hf O O O Hf Hf O O O O O Hf O O O Hf O O O O O Hf Hf Hf Hf Hf Hf O O Hf O O O O Hf Hf O Hf O O Hf O Hf O O O O Hf Hf Hf O O O O O O O O O W O O W Ti O Ti O O O O O O Ti O Ti Ti Ti O O O", "tags": "11000111100000111010100001100110101010001001010000001100100111111111110012121112111122121221121111122122122212211212212221221212222211112212121111111111111111111111111111", "positions_angstrom": [[3.003, 7.103, 12.221], [7.449, 3.07, 10.895], [5.775, 4.204, 5.343], [0.482, 7.724, 5.986], [7.397, 4.171, 7.353], [2.812, 3.299, 9.6], [7.565, 7.22, 10.997], [2.952, 5.64, 11.516], [6.23, 3.885, 11.607], [7.151, 4.893, 5.906], [1.87, 5.605, 8.221], [2.647, 4.184, 8.232], [4.549, 8.046, 6.244], [10.038, 4.964, 7.217], [6.944, 2.642, 9.425], [7.957, 7.696, 9.508], [4.913, 6.901, 9.676], [0.224, 9.252, 5.442], [6.062, 6.657, 10.814], [6.677, 8.81, 7.357], [7.578, 8.394, 12.136], [1.114, 0.074, 5.894], [10.056, 5.0, 5.586], [2.691, 8.866, 8.147], [0.391, 0.531, 7.262], [10.489, 2.58, 14.878], [2.998, 1.883, 10.375], [0.072, 7.45, 7.562], [1.223, 1.496, 5.113], [10.139, 5.938, 9.69], [9.955, 10.298, 11.81], [8.544, 4.627, 5.082], [3.05, 9.474, 9.573], [0.797, 4.043, 5.106], [4.305, 8.436, 9.94], [3.434, 2.932, 5.397], [7.072, 10.076, 9.89], [5.918, 7.465, 6.875], [4.088, 4.281, 7.496], [10.306, 6.548, 5.104], [1.592, 9.529, 10.356], [8.363, 1.619, 7.447], [0.286, 5.98, 8.242], [8.878, 3.83, 10.814], [2.669, 10.062, 5.948], [5.757, 9.342, 14.136], [9.507, 0.617, 8.07], [7.537, 9.067, 8.702], [5.611, 6.534, 8.167], [2.092, 7.518, 5.934], [8.942, 9.605, 8.174], [4.738, 3.371, 6.3], [7.694, 1.786, 11.811], [10.041, 0.945, 9.58], [7.131, 2.637, 7.837], [1.788, 3.089, 7.359], [9.388, 4.535, 16.243], [5.706, 2.26, 7.07], [6.842, 6.506, 5.938], [5.11, 2.693, 13.732], [3.493, 0.551, 9.54], [0.554, 0.281, 10.717], [4.84, 3.363, 12.277], [3.832, 4.612, 12.416], [4.181, 2.154, 11.433], [1.436, 5.141, 11.397], [3.736, 5.854, 10.075], [1.586, 1.489, 11.103], [3.16, 8.073, 13.475], [7.206, 6.466, 16.73], [1.808, 2.898, 5.722], [3.081, 8.616, 6.582], [9.409, 2.878, 19.925], [2.341, 9.134, 23.796], [9.303, 5.7, 20.117], [5.841, 9.132, 23.792], [7.764, 8.614, 18.915], [0.672, 6.645, 19.679], [3.517, 7.197, 14.802], [4.092, 2.735, 23.358], [5.755, 5.634, 20.037], [4.111, 1.824, 19.669], [9.374, 0.271, 20.006], [6.211, 7.717, 17.142], [4.094, 4.204, 21.967], [7.593, 4.203, 21.976], [4.384, 6.964, 16.486], [2.35, 6.691, 23.74], [0.723, 5.116, 18.324], [0.591, 4.207, 21.979], [7.59, 2.73, 23.362], [7.485, 0.39, 18.022], [0.922, 10.487, 18.221], [9.34, 6.69, 23.747], [3.998, 6.855, 19.654], [0.524, 1.586, 19.612], [6.717, -0.024, 13.408], [5.891, 0.296, 20.115], [5.946, 5.373, 16.512], [2.345, 3.883, 23.788], [7.595, 1.478, 21.776], [7.96, 10.378, 11.651], [4.099, 6.732, 21.782], [0.583, 1.481, 21.781], [5.673, 2.431, 16.544], [5.844, 5.322, 22.264], [0.589, 9.453, 21.982], [7.594, 6.731, 21.785], [10.42, 2.354, 17.733], [4.09, 9.452, 21.975], [9.339, 3.882, 23.796], [7.352, 6.877, 19.768], [9.365, 4.229, 18.332], [4.092, 7.984, 23.368], [9.322, 9.659, 18.167], [0.591, 7.986, 23.375], [9.341, 5.322, 22.272], [5.522, 10.187, 15.526], [5.842, 1.438, 23.728], [7.591, 7.983, 23.372], [4.09, 1.478, 21.776], [4.16, 3.483, 18.385], [7.593, 9.45, 21.977], [5.842, 6.688, 23.741], [7.622, 1.689, 19.589], [0.59, 2.734, 23.366], [9.56, 9.76, 16.195], [5.842, 10.566, 22.259], [0.593, 6.733, 21.79], [9.339, 9.134, 23.8], [2.34, 10.57, 22.264], [5.838, 3.88, 23.788], [5.886, 9.555, 18.406], [6.431, 7.886, 14.359], [8.342, 7.003, 15.776], [2.302, 8.122, 19.729], [2.339, 1.442, 23.732], [9.339, 10.57, 22.265], [6.205, 1.569, 14.809], [2.344, 5.323, 22.266], [1.342, 0.269, 15.481], [9.337, 1.44, 23.739], [5.928, 2.762, 19.65], [2.451, 5.547, 20.187], [7.897, 5.846, 18.078], [10.262, 8.024, 18.726], [10.139, 4.541, 13.255], [4.377, 9.143, 13.294], [4.038, 0.339, 18.3], [0.498, 9.11, 15.123], [8.625, 6.31, 11.869], [7.679, 3.157, 18.056], [9.055, 3.978, 14.567], [2.428, 4.164, 18.135], [1.207, 8.046, 16.26], [2.519, 9.675, 18.692], [9.687, 8.206, 14.045], [3.936, 8.423, 17.841], [2.162, 2.788, 19.498], [1.767, 8.863, 13.721], [2.388, 0.324, 20.189], [5.586, 8.13, 19.853], [10.049, 5.119, 11.31], [7.835, 5.27, 14.127], [8.143, 7.212, 13.887], [5.909, 3.665, 17.729], [0.918, 1.956, 16.161], [7.919, 2.544, 14.587], [2.18, 3.28, 16.616], [3.461, 5.852, 17.828]]}, "run_times": ["melt and quench of 2 cells with the learned potential PET-MAD, 64 runs (170 atoms): 3,708 to 6,446 s each on 4 vCPUs (AMD EPYC).", "r²SCAN relaxation, 128 runs (170 atoms): 111 to 1,023 s each on 16 vCPUs (AMD EPYC, Intel Xeon).", "HSE06 single point, 4 runs (170 atoms): 633 to 946 s each on 16 vCPUs (AMD EPYC, Intel Xeon)."]}